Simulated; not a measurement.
{"formula": "Ag3AuS2", "space_group": "I4_132", "property": "effective masses", "method": {"name": "r²SCAN without spin–orbit coupling or phonons, as the bare bands' conductivity masses, averaged over each edge's carriers at 300 K", "program": "The DFT code and BoltzTraP2 26.3.1"}, "notes": ["The distance to the next band is the least at one k-point, among the states within 0.1 eV of the edge.", "Spin–orbit coupling on its heavy atoms can change the masses markedly.", "Spin–orbit coupling splits a degenerate valence top, and in our tests on nine cubic crystals made the holes' density-of-states mass 1.8 times lighter.", "The remaining notes are on the crystal's structure and ground state.", "r²SCAN puts Cu's and Ag's filled d levels too high, so such a compound's gap is typically 0.6 to 1.1 eV too narrow, and can close."], "caution": "Some of these results are doubtful; see the notes after them.", "values": {"electron_mass_mₑ": 0.26, "electron_density_of_states_mass_mₑ": 0.24, "effective_density_of_conduction_states_at_300_K_per_cm3": 3e+18, "conduction_bottom_at": "Γ", "distance_to_the_next_conduction_band_eV": 0.55, "hole_mass_mₑ": 0.83, "hole_density_of_states_mass_mₑ": 1.2, "effective_density_of_valence_states_at_300_K_per_cm3": 3.5e+19, "valence_top_at": "Γ", "distance_to_the_next_valence_band_eV": 0.0}, "structure": {"cell": {"a": 9.775}, "sites": [["Ag", "24f", 0.3842, 0, 0.25], ["Au", "8a", 0.125, 0.125, 0.125], ["S", "16e", 0.2639, 0.2639, 0.2639]], "relaxed_in": "r²SCAN", "starting_structure": "a calculated one from the Open Quantum Materials Database"}, "ground_state": {"method": "r²SCAN", "program": "dft", "energy_above_hull_meV_per_atom": 6, "magnetic_order": "none"}, "notes_on_the_results": {"notes": ["Two bands meet at the valence top, to within 5 meV.", "The gap of these bands, 0.56 eV, is well under HSE06's with spin–orbit coupling, 1.16, so a light band's mass is probably too light.", "The remaining notes are on the crystal's structure and ground state.", "Learned potentials relaxed some other structures of this formula and put them higher, and DFT didn't calculate them, so one may still be lower."], "on_the_method": {"known_error": "These bands' gap is far from HSE06's, which our tests don't cover, and a light band's mass can then be off by a factor of two or more."}}, "run_times": {"this_property": ["r²SCAN single point with band energies (24 atoms, 4×4×4 k-mesh, bands at 10 k-points): 40 s on 4 vCPUs (Intel Xeon).", "r²SCAN single point with band energies, 5 runs (24 atoms, 4×4×4 k-mesh): from 43 s (bands at 48 k-points) to 3.4 min (bands at 320 k-points) on 16 vCPUs, summing to 8.9 min.", "BoltzTraP2, band interpolation and Boltzmann transport (24 atoms, 6 bands, 193 irreducible k-points): 5 s on 4 vCPUs (AMD EPYC).", "Together these used 2.4 vCPU-hours."]}}